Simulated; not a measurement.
{"film": "amorphous In–Ga–Zn oxide (In:Ga:Zn = 1:4:1)", "defect": "one added H", "series": "Added H atoms in amorphous In–Ga–Zn oxide (In:Ga:Zn = 1:4:1), from site to site", "method": "Plane-wave PAW DFT in our DFT code, at the one k-point (¼, ¼, ¼) and at the film's own fixed lattice. r²SCAN found the structures, with the middle of a smooth cutoff at 330 eV in the searches and then at 540 eV. HSE06, DD-PBE0 and HISS are single points at those structures, at 510 eV. DD-PBE0 has 1/ε∞ = 0.294 of exact exchange, by the film's calculated ε∞, and HISS is a double range-separated hybrid. An even number of electrons was relaxed without spin, and then tested for a lower magnetic state in r²SCAN, but in the hybrids only at saddles with a narrow gap. \"HSE06, relaxed\" is no single point, but has each structure converged again in HSE06. At each charge DFT relaxed starting structures about the site, and for a full shell that stayed there a learned potential proposed more. The lowest form at the site was taken, which needn't be the lowest in the cell. Where hops were searched, it then settled, step by step, into any lower minimum that it reaches with its electrons kept, either over less than 0.2 eV or, if that minimum is no hop away, by a way no higher than its lowest hop. Values are for the settled form unless they say otherwise. H was searched throughout one sphere, of radius 3.5 Å about an O, so its forms lie at different places. At +1 it's a hydroxyl. At −1 it was searched as H⁻ on metal, and separately as a hydroxyl beside two electrons that metals trap within 4.2 Å of the H, and a level takes the lower of those in each method unless it says otherwise. That second search mostly began by drawing two metals together as the O between them made way. It had no learned potential, hops or settling, so how fast its form arises is unknown, and charge 0 wasn't started from it. A hop moves an O or H by over 1.5 Å to another site, or changes what an H is bonded to. It keeps any trapped electrons at every minimum and saddle on its way, and in r²SCAN has a barrier back of at least 0.15 eV. Its barrier is r²SCAN's highest saddle over the start, with no zero-point energy or correction for images. Where it has several, those within 0.1 eV of that one were tested too, and some lower ones, as where its prefactor is large. Its rate adds the waiting time over any of them that lengthens the wait by a quarter or more in some method. An untested one may still be the slowest. A rate is along that one way, and counts no time in any minimum but the start. A hop's end may fall further. A single hop may be undone, so these aren't the activation energies of diffusion. Climbing-image nudged elastic bands (NEBs) ran towards the likeliest neighbouring minima. A saddle was sought at each hump, and any that converged was relaxed down both sides, until saddles, or NEBs with no hump, joined the two ends, or a few rounds had run. The lowest hops found are given, with each sort of end in turn. Rates are from harmonic transition-state theory with quantum modes and no thermal expansion, times Skodje and Truhlar's tunnelling factor for a parabolic barrier. A prefactor is one saddle's rate divided by exp(−barrier/kT), so it includes the zero-point energy, which the barrier leaves out. Every method's rate has r²SCAN's prefactor, in which any other mode within 15 cm⁻¹ of zero counts as 15. The modes are the whole cell's, at the lower cutoff. Structures and charges are r²SCAN's. In, Ga and Zn count as bonded to O within 2.65, 2.35 and 2.5 Å, and to H within 2.45, 2.2 and 2.25. A bond to O is broken or made if it passes that by 0.15 Å on both sides. Coordinates are in Å from the O, the vacant site, the H or the middle of two H.", "film's_making": "The film is modelled by 8 cubic, periodic and stoichiometric cells of 174 atoms, with no surface and no hydrogen of their own. A learned potential cooled each from a melt, at 10 K/ps from 1,900 to 700 K, at no pressure. r²SCAN relaxed the cells to zero pressure, though a cube keeps a shear stress of about 1 GPa, and aged them: it put a vacancy (neutral, and +2) or a proton at each O, or a hydride beside each metal atom, relaxed, undid that and relaxed again, and kept any form that was over 0.04 eV lower with no O–O or metal–metal bond. A wider search can still find lower ones. A sputtered or ALD film isn't made so, and its structure may differ.", "known_errors": "At 34 sites r²SCAN's search was repeated with twice the effort and another seed. Of their 50 lowest barriers, 37 stayed within 0.05 eV. The rest moved by a median of 24%, and three several-fold, mostly as the defect began in another form. At the full cutoff and with opposite finite differences, 12 hops' r²SCAN prefactors moved by 0.08 of a decade (root mean square; 20%), but the harmonic approximation itself wasn't tested. Converged again in cells eight times as large, in r²SCAN at the lower cutoff, 61 barriers moved by 0.10 eV (root mean square; 12% of their mean), and most where the defect rearranges the film widely. Nine more had saddles whose filled level lay over r²SCAN's conduction edge or within 0.3 eV of it, and at least four of those ionised. Even with their electrons kept at the defect, the nine fell by 25% on average (17% in HSE06 at those structures), and two by over 75%. At the same structures, 31 r²SCAN barriers differed in VASP by 0.05 eV (root mean square; 6%). Against the RPA at the same structures, 36 barriers of defects with H were on average 12% lower in r²SCAN, and 7 to 8% in HSE06 and DD-PBE0, while HISS's scattered by 12%. For 24 of bare vacancies, the root mean square difference was 5% in HSE06 and DD-PBE0, 10% in r²SCAN and 14% in HISS. ", "lab_check": "We found no measurement of single hops in a film, or of H⁻'s, so only H⁺'s long-range diffusion was tested. For H⁺ in crystalline In₂O₃, HSE06's diffusivity at 450 °C was 6 times the measured one, within our bar of 30 times, but its activation energy was 44% (0.21 eV) too high, which misses our bar of 25%. In amorphous InGaZnO₄, HSE06's diffusivity (a geometric mean of eight cells) was off from four measured ones by a factor of 12 (from the logarithms' root mean square), within the bar of 30, being about 12 times too low at 100 °C and 19 times too high at 400. Its activation energy was 54% (0.44 eV) over the slope through those four, which misses the bar of 25%, and the other methods' were 46 to 68% over. The search was widened after the first comparison, in which HSE06 had a factor of 14 and 61%. The four are from one study, by way of a later paper's figure, of films rich in H whose ratio we took to be 1:1:1, and don't lie on one line: deuterium's slope up to 200 °C is 0.89 eV, and H's from 300 °C is 1.29. In crystalline ZnO, where we set no bar as measured slopes disagree, HSE06's diffusivity at 300 °C was about 85 times two measured ones, which traps may lower. Models of films' anneals and transistors' drift that were built on like calculations have missed their tests against measurements.", "cell": {"atoms": "In12 Ga48 Zn12 O102", "side_Å": 12.95, "film's_density_g/cm³": 5.53}, "site": "cell 3, site 72, an O that was chosen at random, apart from its cell's others", "charges": [{"charge": "+1", "start": {"hydrogen_is": "a hydroxyl", "hydrogen": [{"nearest_O_Å": 0.989, "next_O_Å": 1.92, "between_those_O_Å": 2.88, "nearest_O's_metals": "Ga at 2.08 Å (5 O), In at 2.18 Å (5 O), In at 2.38 Å (6 O)", "Bader_charge_e": 0.61}]}, "search": "17 relaxations at neighbouring places, 42 NEBs and 57 saddles", "hops": [{"hop": "the proton moves to another O", "saddles_on_the_way": 1, "H_moves_Å": [0.92], "film's_change": {"furthest_move": "In by 0.17 Å"}, "saddle": {"its_unstable_mode_moves_most": "H", "hydrogen": [{"nearest_O_Å": 1.22, "next_O_Å": 1.27, "between_those_O_Å": 2.48, "nearest_O's_metals": "Ga at 1.89 Å (4 O), Zn at 1.91 Å (4 O), Zn at 2.37 Å (5 O)", "Bader_charge_e": 0.62}], "atoms_within_3.5_Å_of_the_moving_H_xyz": "H 0.00 0.00 0.00; O -0.22 -0.57 -1.05; O 0.26 0.47 1.15; Zn 1.19 -1.84 -0.78; Ga -1.50 -0.06 1.89; O -0.99 -1.99 1.65; O 1.90 -1.83 0.94; Ga -1.59 -1.67 -1.77; In 0.01 2.59 1.36; O -2.13 1.65 1.14; In 2.47 0.01 1.81; Zn 0.96 0.06 -3.01; O -0.15 3.13 -0.59; Zn -2.86 1.33 -0.61; O 2.62 -0.86 -1.88; O 1.88 1.64 -2.30; O -2.87 -0.35 -1.97", "imaginary_wavenumber_cm⁻¹": 1026}, "end": {"hydrogen_is": "a hydroxyl", "hydrogen": [{"nearest_O_Å": 0.991, "next_O_Å": 1.87, "between_those_O_Å": 2.83, "nearest_O's_metals": "Ga at 1.92 Å (4 O), Zn at 1.94 Å (4 O), Zn at 2.38 Å (5 O)", "Bader_charge_e": 0.62}]}, "end_over_the_start_eV": {"r²SCAN": 0.12, "HSE06": 0.11, "DD-PBE0": 0.1, "HISS": 0.07, "HSE06, relaxed": 0.11}, "barrier_eV": {"r²SCAN": 0.29, "HSE06": 0.33, "DD-PBE0": 0.35, "HISS": 0.39, "HSE06, relaxed": 0.32}, "barrier's_range_across_methods": {"eV": 0.1, "percent_of_their_mean": 30}, "zero-point_change_eV": -0.14, "rates": {"100 °C": {"prefactor_THz": 720.0, "log10_of_the_rate_per_second": {"r²SCAN": 10.9, "HSE06": 10.5, "DD-PBE0": 10.1, "HISS": 9.6, "HSE06, relaxed": 10.5}, "range_in_decades": 1.4, "H's_rate_over_D's": 3.2}, "250 °C": {"prefactor_THz": 230.0, "log10_of_the_rate_per_second": {"r²SCAN": 11.5, "HSE06": 11.2, "DD-PBE0": 11.0, "HISS": 10.6, "HSE06, relaxed": 11.2}, "range_in_decades": 1.0, "H's_rate_over_D's": 2.4}, "400 °C": {"prefactor_THz": 130.0, "log10_of_the_rate_per_second": {"r²SCAN": 11.9, "HSE06": 11.7, "DD-PBE0": 11.5, "HISS": 11.2, "HSE06, relaxed": 11.7}, "range_in_decades": 0.7, "H's_rate_over_D's": 2.1}}}, {"hop": "the proton moves to another O", "saddles_on_the_way": 1, "H_moves_Å": [1.83], "film's_change": {"furthest_move": "O by 0.47 Å"}, "saddle": {"its_unstable_mode_moves_most": "H", "hydrogen": [{"nearest_O_Å": 1.225, "next_O_Å": 1.26, "between_those_O_Å": 2.4, "nearest_O's_metals": "Ga at 1.82 Å (4 O), In at 2.07 Å (6 O)", "Bader_charge_e": 0.62}], "atoms_within_3.5_Å_of_the_moving_H_xyz": "H 0.00 0.00 0.00; O -0.18 0.99 -0.70; O 0.03 -0.54 1.14; In -0.44 1.74 1.22; O -0.50 -1.92 -1.64; Ga -1.70 -1.21 1.72; O -2.46 0.48 1.04; Ga 0.95 1.79 -1.88; In 2.12 -1.14 1.70; O 2.98 0.17 0.19; O 1.59 2.11 1.66; O 1.73 0.33 -2.61; Zn 0.79 -2.96 -0.82; Zn -3.15 0.02 -0.70; Zn 0.63 -1.26 -3.14", "imaginary_wavenumber_cm⁻¹": 1186}, "end": {"hydrogen_is": "a hydroxyl", "hydrogen": [{"nearest_O_Å": 0.975, "next_O_Å": 2.37, "between_those_O_Å": 3.33, "nearest_O's_metals": "Ga at 1.89 Å (4 O), In at 2.13 Å (5 O)", "Bader_charge_e": 0.61}]}, "end_over_the_start_eV": {"r²SCAN": 0.31, "HSE06": 0.32, "DD-PBE0": 0.32, "HISS": 0.32, "HSE06, relaxed": 0.32}, "barrier_eV": {"r²SCAN": 0.91, "HSE06": 0.97, "DD-PBE0": 1.01, "HISS": 1.09, "HSE06, relaxed": 0.97}, "barrier's_range_across_methods": {"eV": 0.18, "percent_of_their_mean": 18}, "zero-point_change_eV": -0.15, "rates": {"100 °C": {"prefactor_THz": 2500.0, "log10_of_the_rate_per_second": {"r²SCAN": 3.1, "HSE06": 2.3, "DD-PBE0": 1.7, "HISS": 0.7, "HSE06, relaxed": 2.3}, "range_in_decades": 2.4, "H's_rate_over_D's": 6.3}, "250 °C": {"prefactor_THz": 480.0, "log10_of_the_rate_per_second": {"r²SCAN": 5.9, "HSE06": 5.3, "DD-PBE0": 4.9, "HISS": 4.2, "HSE06, relaxed": 5.3}, "range_in_decades": 1.7, "H's_rate_over_D's": 3.3}, "400 °C": {"prefactor_THz": 230.0, "log10_of_the_rate_per_second": {"r²SCAN": 7.5, "HSE06": 7.1, "DD-PBE0": 6.8, "HISS": 6.2, "HSE06, relaxed": 7.1}, "range_in_decades": 1.3, "H's_rate_over_D's": 2.5}}}, {"hop": "the proton moves to another O", "saddles_on_the_way": 1, "at_the_highest": "H turns on its O", "H_moves_Å": [4.82], "film's_change": {"furthest_move": "O by 1.14 Å", "move_over_0.5_Å": "1 O", "bonds_broken": "1 Ga–O"}, "saddle": {"its_unstable_mode_moves_most": "H", "hydrogen": [{"nearest_O_Å": 0.97, "next_O_Å": 2.37, "between_those_O_Å": 2.8, "nearest_O's_metals": "Ga at 1.91 Å (4 O), Ga at 1.94 Å (5 O)", "Bader_charge_e": 0.58}], "atoms_within_3.5_Å_of_the_moving_H_xyz": "H 0.00 0.00 0.00; O -0.23 0.73 0.59; Ga -2.09 0.86 0.17; Ga 1.41 0.79 1.63; O 2.09 -0.82 0.76; Ga 1.72 -1.47 -1.01; O -1.85 0.50 -1.59; O 0.03 -2.14 -1.29; O 1.68 -0.08 -2.23; Zn 1.84 1.75 -1.50; O 2.55 1.65 0.21; O 0.73 -0.22 3.06; O -0.36 -2.68 1.66; In -1.54 -1.43 -2.45; Ga -0.93 1.73 -2.69; Zn -1.03 -3.20 -0.02", "imaginary_wavenumber_cm⁻¹": 192}, "end": {"hydrogen_is": "a hydroxyl", "hydrogen": [{"nearest_O_Å": 0.988, "next_O_Å": 1.94, "between_those_O_Å": 2.91, "nearest_O's_metals": "Ga at 1.87 Å (4 O), Ga at 1.95 Å (5 O)", "Bader_charge_e": 0.62}]}, "end_over_the_start_eV": {"r²SCAN": 0.8, "HSE06": 0.82, "DD-PBE0": 0.83, "HISS": 0.87}, "barrier_eV": {"r²SCAN": 1.02, "HSE06": 1.03, "DD-PBE0": 1.03, "HISS": 1.02, "HSE06, relaxed": 1.03}, "barrier's_range_across_methods": {"eV": 0.02, "percent_of_their_mean": 2}, "zero-point_change_eV": -0.01, "rates": {"100 °C": {"prefactor_THz": 17.0, "log10_of_the_rate_per_second": {"r²SCAN": -0.6, "HSE06": -0.7, "DD-PBE0": -0.6, "HISS": -0.5, "HSE06, relaxed": -0.7}, "range_in_decades": 0.2, "H's_rate_over_D's": 1.2}, "250 °C": {"prefactor_THz": 19.0, "log10_of_the_rate_per_second": {"r²SCAN": 3.4, "HSE06": 3.3, "DD-PBE0": 3.4, "HISS": 3.5, "HSE06, relaxed": 3.3}, "range_in_decades": 0.2, "H's_rate_over_D's": 1.2}, "400 °C": {"prefactor_THz": 21.0, "log10_of_the_rate_per_second": {"r²SCAN": 5.7, "HSE06": 5.6, "DD-PBE0": 5.6, "HISS": 5.7, "HSE06, relaxed": 5.6}, "range_in_decades": 0.1, "H's_rate_over_D's": 1.2}}, "notes": ["At the end, relaxing in HSE06 led to another structure, with a move of 1.7 Å, so that has no value."]}]}, {"charge": "−1", "start": {"hydrogen_is": "H on metal", "hydrogen": [{"nearest_O_Å": 2.581, "its_metals": "Ga at 1.56 Å (4 O)", "Bader_charge_e": -0.4}]}, "search": "22 relaxations at neighbouring places, 12 NEBs and 19 saddles", "ionising": "It can give electrons to the conduction band, as it becomes a hydroxyl. In r²SCAN the lowest such way found has its top 1.38 eV over the start. That is only an upper bound, and has no rate, since the band lies well over its true edge at this k-point.", "hops": [{"hop": "H moves among the metals", "saddles_on_the_way": 1, "H_moves_Å": [2.48], "film's_change": {"furthest_move": "O by 1.54 Å", "move_over_0.5_Å": "1 O", "bonds_broken": "1 Ga–O", "bonds_made": "1 Zn–O"}, "saddle": {"its_unstable_mode_moves_most": "H", "hydrogen": [{"nearest_O_Å": 2.433, "its_metals": "Ga at 1.87 Å (4 O), Ga at 2.12 Å (4 O)", "Bader_charge_e": -0.5}], "atoms_within_3.5_Å_of_the_moving_H_xyz": "H 0.00 0.00 0.00; Ga 1.55 -0.68 -0.81; Ga -1.51 1.46 0.29; O 0.07 2.28 0.85; O 0.26 -1.85 -1.57; O 2.36 -0.02 0.92; O -1.65 1.22 -1.54; Zn -0.77 -2.54 -0.01; O -0.09 -2.11 1.71; Ga 1.55 1.58 1.66; In -1.34 -0.73 -2.32; O 1.75 0.62 -2.15; O -2.56 -1.75 -0.77; O -3.03 0.65 1.02; O 0.85 0.53 3.12; In 1.68 -1.38 2.48; Zn 1.97 2.45 -1.40", "imaginary_wavenumber_cm⁻¹": 255}, "end": {"hydrogen_is": "H on metal", "hydrogen": [{"nearest_O_Å": 2.437, "its_metals": "Ga at 1.57 Å (3 O)", "Bader_charge_e": -0.45}]}, "end_over_the_start_eV": {"r²SCAN": 0.41, "HSE06": 0.4, "DD-PBE0": 0.41, "HISS": 0.44, "HSE06, relaxed": 0.41}, "barrier_eV": {"r²SCAN": 0.83, "HSE06": 0.82, "DD-PBE0": 0.85, "HISS": 0.96, "HSE06, relaxed": 0.83}, "barrier's_range_across_methods": {"eV": 0.14, "percent_of_their_mean": 16}, "zero-point_change_eV": -0.06, "rates": {"100 °C": {"prefactor_THz": 12.0, "log10_of_the_rate_per_second": {"r²SCAN": 1.8, "HSE06": 2.0, "DD-PBE0": 1.6, "HISS": 0.1, "HSE06, relaxed": 1.9}, "range_in_decades": 1.9, "H's_rate_over_D's": 1.6}, "250 °C": {"prefactor_THz": 7.5, "log10_of_the_rate_per_second": {"r²SCAN": 4.9, "HSE06": 5.0, "DD-PBE0": 4.7, "HISS": 3.6, "HSE06, relaxed": 4.9}, "range_in_decades": 1.3, "H's_rate_over_D's": 1.4}, "400 °C": {"prefactor_THz": 6.0, "log10_of_the_rate_per_second": {"r²SCAN": 6.5, "HSE06": 6.6, "DD-PBE0": 6.4, "HISS": 5.6, "HSE06, relaxed": 6.6}, "range_in_decades": 1.0, "H's_rate_over_D's": 1.3}}}, {"hop": "from H on metal to a hydroxyl", "saddles_on_the_way": 1, "H_moves_Å": [1.83], "film's_change": {"furthest_move": "O by 0.48 Å", "bonds_broken": "1 Ga–O"}, "saddle": {"its_unstable_mode_moves_most": "H", "hydrogen": [{"nearest_O_Å": 1.339, "next_O_Å": 2.78, "between_those_O_Å": 3.48, "nearest_O's_metals": "Ga at 1.81 Å (4 O), Zn at 1.91 Å (4 O)", "its_metals": "Ga at 1.64 Å (3 O)", "Bader_charge_e": 0.08}], "atoms_within_3.5_Å_of_the_moving_H_xyz": "H 0.00 0.00 0.00; O -1.32 0.21 0.01; Ga 1.21 0.94 -0.58; Ga -1.29 0.95 1.67; Zn -1.73 -1.46 -0.81; O 1.07 0.72 -2.46; O -0.10 -2.28 -1.64; O 0.49 2.75 -0.40; O 0.19 1.37 2.68; O 0.33 -1.37 2.75; O 2.86 1.82 -0.40", "imaginary_wavenumber_cm⁻¹": 1134}, "end": {"hydrogen_is": "a hydroxyl", "hydrogen": [{"nearest_O_Å": 1.015, "next_O_Å": 2.7, "between_those_O_Å": 3.13, "nearest_O's_metals": "Ga at 1.85 Å (4 O), Zn at 1.96 Å (4 O)", "Bader_charge_e": 0.46}], "trapped_electrons": {"of_the_highest_filled_level": "Ga with 3 O has 30% (and gains 0.90 e)"}}, "end_over_the_start_eV": {"r²SCAN": 1.31, "HSE06": 1.36, "DD-PBE0": 1.43, "HISS": 1.59, "HSE06, relaxed": 1.35}, "barrier_eV": {"r²SCAN": 1.55, "HSE06": 1.62, "DD-PBE0": 1.67, "HISS": 1.79, "HSE06, relaxed": 1.62}, "barrier's_range_across_methods": {"eV": 0.24, "percent_of_their_mean": 14}, "zero-point_change_eV": -0.05, "rates": {"100 °C": {"prefactor_THz": 100.0, "log10_of_the_rate_per_second": {"HSE06": -7.9, "DD-PBE0": -8.6, "HISS": -10.2, "HSE06, relaxed": -7.9}, "range_in_decades": 2.3, "H's_rate_over_D's": 2.8}, "250 °C": {"prefactor_THz": 48.0, "log10_of_the_rate_per_second": {"HSE06": -2.0, "DD-PBE0": -2.4, "HISS": -3.6, "HSE06, relaxed": -1.9}, "range_in_decades": 1.6, "H's_rate_over_D's": 2.0}, "400 °C": {"prefactor_THz": 35.0, "log10_of_the_rate_per_second": {"HSE06": 1.4, "DD-PBE0": 1.0, "HISS": 0.1, "HSE06, relaxed": 1.4}, "range_in_decades": 1.3, "H's_rate_over_D's": 1.7}}, "notes": ["At the saddle, in r²SCAN, the highest filled level lies over the conduction edge or within 0.3 eV of it, so in a larger cell the band may take its electrons.", "At the end, in r²SCAN and HSE06, the highest filled level lies over the conduction edge or within 0.3 eV of it, so in a larger cell the band may take its electrons."]}]}], "note_on_the_runs": "A run of rough relaxations has up to four, with the time of all and the steps of the longest.", "run_times": ["rough r²SCAN relaxations of a search, in our DFT code, 11 runs (175 atoms): 92 to 1,361 s each on 4 vCPUs (AMD EPYC, Intel Xeon).", "rough r²SCAN bands, with their saddles and descents, in our DFT code, 19 runs (175 atoms): 358 to 4,286 s each on 8 vCPUs (AMD EPYC, Intel Xeon).", "rough r²SCAN bands, with their saddles and descents, in our DFT code, 35 runs (175 atoms): 316 to 9,855 s each on 4 vCPUs (AMD EPYC, Intel Xeon).", "r²SCAN saddle search and single point, in our DFT code, 6 runs (175 atoms): 252 to 718 s each on 8 vCPUs (AMD EPYC, Intel Xeon).", "single points in HSE06, DD-PBE0, HISS, with the search for lower states, in our DFT code, 10 runs (175 atoms): 42 to 110 s each on one H100.", "HSE06 saddle search and single point, in our DFT code, 5 runs (175 atoms): 28 to 41 s each on one H100.", "r²SCAN relaxation and single point, in our DFT code, 5 runs (175 atoms): 201 to 715 s each on 8 vCPUs (AMD EPYC, Intel Xeon).", "HSE06 relaxation and single point, in our DFT code, 5 runs (175 atoms): 23 to 42 s each on one H100.", "the whole cell's rough r²SCAN force constants, by finite differences, in our DFT code, 7 runs (175 atoms): 189 to 211 s each on one H100."]}